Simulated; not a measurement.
{"material": "amorphous SiO₂/largely crystalline HfO₂ with an oxide layer of 75% Ta and 25% Sc", "family": "dipole layers between amorphous silica and largely crystalline hafnia", "design": {"dopant": "Sc", "codopant": "Ta", "share": 75}, "added_cations_1e14_per_cm2": {"Sc": 1.81, "Ta": 5.44}, "method": "Learned potentials made this structure. NEP89 quenched the two films, and PET-MAD relaxed them, and then, with every mass set to 25 u, melted the middle of the stack at 5000 K, held it at 3200 K for 4.5 ps, cooled it to 1400 K in 9 ps and then to 100 K, and relaxed it. r²SCAN at 500 eV (PAW, Γ point, dipole correction) then relaxed it for up to 12 steps, towards 0.12 eV/Å. Atoms tagged 0 stayed where the potentials put them, and those tagged 2 moved as one body. The undoped stacks' and crystalline oxides' values were calculated beforehand in the DFT code, with the same PAW files. A threshold shift is the vacuum step of a blank, which is the same stack with a layer of HfO₂, less this stack's.", "check_against_measurements": "This method missed its check: for six elements, differences between mean shifts were 0.32 V off, where 0.25 was allowed and predicting no change gives 0.44. That supports a large change's direction, and not its size. The other quantities are unchecked. Measured with Sc alone, in other stacks: −0.05 V for a whole film of its oxide, with fixed charge taken out (Adachi et al., ECS Transactions 11(4), 157, 2007).", "limits": "There is no silicon channel, gate metal or fixed charge, and the layer was put at the interface by hand. The potentials have no explicit long-range electrostatics. PET-MAD's energies favour large dipoles more than r²SCAN's do, so it probably exaggerates differences between layers. The slab's free faces can set its gap. The melt's height is fixed by an assumed volume for each oxide, which the added thickness mostly repeats.", "note": "This is one small glass. Its step scatters from glass to glass by 0.6 to 1.2 V, depending on the layer, so only the mean of many is a prediction. A state's shares are as the DFT code divides it among the atoms, and another division would give other shares.", "zero_of_the_shifts": "The blank only adds HfO₂ to HfO₂, which should shift nothing, yet its vacuum step lies 0.26 ± 0.05 V from that of the stack with no layer, for an unknown cause. So the zero of these shifts is unsure by about that much, and those from the blank were mostly more negative than the measured ones. This layer's mean shift is negative from the blank and positive from the stack with no layer, so the calculation doesn't show which way it moves a threshold.", "threshold_shift_of_all_cells_V": {"mean": -0.075, "standard_error": 0.071, "cells": 124, "mean_from_the_stack_with_no_layer": 0.193}, "r2SCAN": {"vacuum_step_hafnia_less_silica_eV": -0.53, "slab_gap_eV": 3.53, "highest_filled_state_shares": {"O": 0.96, "Si": 0.0, "Hf": 0.04, "Sc": 0.0, "Ta": 0.0}, "lowest_empty_state_shares": {"O": 0.35, "Si": 0.01, "Hf": 0.21, "Sc": 0.03, "Ta": 0.4}, "threshold_shift_V": -0.852, "largest_force_left_eV_per_angstrom": 0.355, "dopants": {"Sc": {"effective_coordination_number": 5.19, "oxygen_bond_angstrom": 2.091, "share_of_its_oxygens_on_Si": 0.55, "share_of_its_oxygens_on_Hf": 0.36}, "Ta": {"effective_coordination_number": 4.5, "oxygen_bond_angstrom": 1.897, "share_of_its_oxygens_on_Si": 0.32, "share_of_its_oxygens_on_Hf": 0.57}}, "Si_O_Si_bridges": 42, "oxygens_on_one_Si": 13, "O_O_bonds": 0}, "structure_from_the_learned_potentials": {"cell_angstrom": [10.5, 10.5, 29.0], "elements": "O O O O O O O O Si O Si O O O Si O Si O O Si O Si O O Si Si Si O O O Si O O O Si O Si O O O Si O O O O O O O O Si Si Si Si O Si O O O O Si O O Si O Si O Si O O O Si Si Hf O O Hf Hf O O O O Hf O O O O O Hf O Hf O O O O Hf O O Hf O Hf O Hf O O O O O O Hf O O O O Hf Hf Hf O Hf O O Hf O O O Hf O Hf O O O Hf Hf O O Hf O Hf O O O Hf O Hf O Sc O O Sc O Ta O Ta Ta O O O O O Ta Ta O Ta O O O O O O O O", "tags": "00101010110110110010100000011110010101010110100010100010111100111010101121212222121221211112112121121212221122221211212211212212212211211112121111111111111111111111111111", "positions_angstrom": [[5.346, 7.885, 5.5], [6.791, 5.822, 5.9], [7.265, 3.994, 12.236], [0.037, 2.566, 6.715], [6.422, 7.748, 9.823], [3.437, 4.273, 8.134], [0.196, 9.748, 16.305], [1.665, 0.792, 5.747], [1.936, 1.514, 12.996], [9.823, 3.462, 11.531], [1.586, 2.216, 6.51], [7.459, 5.284, 10.012], [1.513, 9.706, 10.354], [2.336, 8.826, 7.246], [8.066, 0.699, 9.536], [1.641, 3.287, 9.932], [7.77, 0.373, 6.348], [4.191, 5.452, 5.876], [1.1, 7.34, 20.216], [1.474, 7.513, 7.722], [3.266, 1.211, 12.103], [8.383, 5.905, 6.17], [7.542, 0.557, 7.944], [5.347, 9.317, 7.696], [9.937, 8.491, 5.959], [5.214, 8.133, 8.81], [2.143, 9.734, 5.885], [5.95, 7.83, 14.617], [2.504, 7.732, 11.842], [3.912, 8.493, 9.701], [0.222, 0.022, 10.91], [5.153, 6.782, 7.895], [8.458, 3.424, 8.035], [5.103, 9.189, 12.108], [2.932, 2.97, 8.949], [4.628, 3.545, 12.294], [5.375, 6.476, 6.298], [8.281, 0.602, 15.716], [8.534, 5.994, 7.795], [9.738, 9.637, 11.844], [9.028, 3.075, 6.537], [5.556, 5.006, 14.136], [10.044, 4.848, 9.429], [8.937, 9.77, 6.049], [0.024, 7.652, 13.204], [9.098, 7.178, 5.423], [3.725, 9.862, 5.444], [1.899, 6.135, 6.942], [9.7, 0.442, 9.681], [8.52, 4.809, 8.905], [6.304, 10.214, 11.865], [2.922, 4.879, 6.704], [5.168, 9.394, 6.067], [10.449, 7.977, 7.414], [8.334, 2.861, 11.755], [0.84, 8.941, 5.18], [7.174, 10.174, 10.449], [0.732, 1.196, 11.91], [7.896, 2.142, 10.359], [0.431, 4.154, 10.561], [6.382, 10.398, 5.634], [2.355, 1.893, 7.896], [2.423, 8.343, 10.335], [4.131, 2.423, 9.917], [5.834, 4.615, 12.592], [8.192, 1.866, 5.84], [4.44, 2.095, 11.492], [2.261, 3.598, 5.912], [1.675, 7.314, 9.31], [8.988, 4.465, 5.685], [0.49, 4.173, 15.264], [6.901, 6.592, 10.823], [3.975, 2.183, 23.394], [8.035, 9.309, 17.58], [2.686, 3.936, 23.764], [6.905, 9.286, 15.787], [1.309, 3.935, 22.295], [0.187, 9.185, 21.998], [7.967, 5.678, 21.804], [7.961, 9.18, 21.803], [5.784, 1.271, 11.833], [3.971, 9.183, 23.395], [3.015, 5.992, 13.647], [5.44, 5.684, 21.997], [5.125, 7.433, 23.816], [0.712, 7.047, 15.898], [2.713, 9.183, 21.812], [5.095, 4.198, 18.851], [9.017, 4.173, 19.353], [9.743, 0.661, 17.508], [4.398, 2.788, 15.718], [7.931, 7.432, 23.756], [6.008, 2.245, 18.193], [1.602, 0.372, 20.113], [1.308, 7.436, 22.296], [3.956, 9.01, 19.422], [2.68, 0.433, 23.766], [1.86, 8.985, 19.439], [9.453, 6.509, 18.355], [3.977, 5.683, 23.392], [3.108, 8.48, 14.792], [6.56, 3.935, 22.29], [6.875, 0.393, 20.09], [10.372, 7.436, 23.82], [5.127, 3.934, 23.817], [2.683, 7.436, 23.768], [10.26, 9.137, 18.706], [1.638, 5.591, 18.295], [9.22, 9.183, 23.387], [2.717, 5.687, 21.811], [0.189, 2.186, 21.998], [5.436, 9.185, 21.999], [3.585, 2.846, 18.519], [9.222, 2.184, 23.388], [9.625, 7.908, 16.848], [2.133, 9.818, 15.791], [5.123, 0.434, 23.819], [1.891, 2.207, 19.361], [7.93, 0.436, 23.752], [10.37, 0.434, 23.816], [6.036, 6.165, 15.798], [3.13, 0.427, 17.172], [7.933, 3.937, 23.765], [4.451, 6.095, 19.209], [6.553, 0.435, 22.287], [7.964, 2.192, 21.804], [8.267, 9.475, 19.713], [0.192, 5.686, 22.003], [10.374, 3.933, 23.818], [9.208, 0.797, 19.471], [1.306, 0.435, 22.294], [9.221, 5.682, 23.39], [8.565, 2.43, 17.54], [5.615, 0.259, 16.032], [6.556, 7.435, 22.286], [4.055, 5.92, 16.311], [0.122, 5.541, 19.689], [1.998, 4.483, 15.786], [2.348, 8.202, 17.565], [2.715, 2.181, 21.812], [8.453, 4.737, 17.444], [5.437, 2.185, 21.999], [7.746, 2.274, 19.492], [1.162, 3.854, 20.179], [4.22, 7.886, 13.315], [0.799, 1.797, 17.816], [10.117, 4.665, 16.497], [3.497, 4.11, 14.455], [6.432, 3.799, 20.181], [8.53, 2.295, 14.977], [5.741, 7.994, 17.141], [2.248, 6.401, 16.791], [4.659, 1.548, 17.003], [6.765, 7.894, 19.933], [0.292, 5.06, 13.918], [5.658, 6.008, 11.733], [1.148, 5.366, 11.351], [6.34, 4.965, 17.536], [1.316, 6.32, 12.916], [8.822, 8.516, 13.006], [7.351, 9.853, 13.099], [5.186, 7.767, 18.921], [10.374, 2.644, 15.04], [1.885, 0.518, 14.26], [8.702, 8.567, 14.921], [8.383, 1.964, 13.12], [7.979, 6.572, 16.313], [7.655, 3.816, 15.478], [2.116, 3.037, 13.492], [7.969, 7.218, 11.897]]}, "structure_after_r2SCAN": {"cell_angstrom": [10.5, 10.5, 29.0], "elements": "O O O O O O O O Si O Si O O O Si O Si O O Si O Si O O Si Si Si O O O Si O O O Si O Si O O O Si O O O O O O O O Si Si Si Si O Si O O O O Si O O Si O Si O Si O O O Si Si Hf O O Hf Hf O O O O Hf O O O O O Hf O Hf O O O O Hf O O Hf O Hf O Hf O O O O O O Hf O O O O Hf Hf Hf O Hf O O Hf O O O Hf O Hf O O O Hf Hf O O Hf O Hf O O O Hf O Hf O Sc O O Sc O Ta O Ta Ta O O O O O Ta Ta O Ta O O O O O O O O", "tags": "00101010110110110010100000011110010101010110100010100010111100111010101121212222121221211112112121121212221122221211212211212212212211211112121111111111111111111111111111", "positions_angstrom": [[5.346, 7.885, 5.5], [6.791, 5.822, 5.9], [7.334, 3.932, 12.043], [0.037, 2.566, 6.715], [6.441, 7.744, 9.782], [3.437, 4.273, 8.134], [0.443, 9.367, 15.973], [1.665, 0.792, 5.747], [1.944, 1.285, 12.966], [9.892, 3.323, 11.506], [1.586, 2.216, 6.51], [7.306, 5.202, 9.861], [1.555, 9.598, 10.382], [2.336, 8.826, 7.246], [8.123, 0.631, 9.506], [1.64, 3.265, 9.911], [7.77, 0.373, 6.348], [4.191, 5.452, 5.876], [1.369, 6.916, 19.864], [1.474, 7.513, 7.722], [3.242, 1.206, 12.002], [8.383, 5.905, 6.17], [7.542, 0.557, 7.944], [5.347, 9.317, 7.696], [9.937, 8.491, 5.959], [5.214, 8.133, 8.81], [2.143, 9.734, 5.885], [6.253, 7.424, 14.329], [2.61, 7.567, 11.841], [3.908, 8.45, 9.687], [0.244, -0.084, 10.853], [5.153, 6.782, 7.895], [8.458, 3.424, 8.035], [5.182, 9.025, 11.999], [2.932, 2.97, 8.949], [4.659, 3.433, 12.128], [5.375, 6.476, 6.298], [8.378, 0.274, 15.456], [8.534, 5.994, 7.795], [9.713, 9.536, 11.721], [9.028, 3.075, 6.537], [5.669, 4.753, 13.944], [9.996, 4.887, 9.532], [8.937, 9.77, 6.049], [0.038, 7.447, 12.89], [9.098, 7.178, 5.423], [3.725, 9.862, 5.444], [1.899, 6.135, 6.942], [9.763, 0.374, 9.606], [8.52, 4.809, 8.905], [6.36, 10.078, 11.813], [2.922, 4.879, 6.704], [5.168, 9.394, 6.067], [10.449, 7.977, 7.414], [8.396, 2.743, 11.708], [0.84, 8.941, 5.18], [7.263, 10.089, 10.422], [0.72, 1.052, 11.912], [7.939, 2.059, 10.304], [0.455, 4.14, 10.586], [6.382, 10.398, 5.634], [2.355, 1.893, 7.896], [2.448, 8.222, 10.368], [4.16, 2.338, 9.818], [5.888, 4.481, 12.39], [8.192, 1.866, 5.84], [4.471, 1.969, 11.372], [2.261, 3.598, 5.912], [1.678, 7.256, 9.299], [8.988, 4.465, 5.685], [0.825, 3.568, 14.841], [6.866, 6.515, 10.703], [4.226, 1.742, 23.029], [8.299, 8.902, 17.25], [2.937, 3.496, 23.399], [7.08, 8.945, 15.502], [1.561, 3.494, 21.929], [0.439, 8.745, 21.632], [8.218, 5.238, 21.438], [8.213, 8.74, 21.438], [5.776, 1.117, 11.763], [4.223, 8.742, 23.029], [3.146, 5.761, 13.632], [5.692, 5.244, 21.631], [5.377, 6.993, 23.45], [1.029, 6.692, 15.347], [2.965, 8.743, 21.446], [5.35, 3.893, 18.545], [9.301, 3.736, 19.014], [9.961, 0.266, 17.111], [4.603, 2.363, 15.382], [8.183, 6.991, 23.39], [6.282, 1.918, 17.818], [1.819, -0.033, 19.759], [1.56, 6.996, 21.931], [4.211, 8.61, 19.028], [2.932, -0.007, 23.4], [2.112, 8.585, 19.132], [9.817, 6.102, 17.999], [4.229, 5.242, 23.027], [3.472, 8.187, 14.677], [6.812, 3.494, 21.924], [7.122, -0.006, 19.724], [10.624, 6.995, 23.454], [5.379, 3.493, 23.451], [2.935, 6.996, 23.402], [10.502, 8.756, 18.379], [1.915, 5.26, 17.912], [9.472, 8.742, 23.022], [2.969, 5.246, 21.445], [0.441, 1.745, 21.633], [5.688, 8.745, 21.634], [3.857, 2.508, 18.188], [9.473, 1.744, 23.022], [9.907, 7.555, 16.527], [2.412, 9.473, 15.632], [5.375, -0.006, 23.453], [2.152, 1.759, 18.944], [8.182, -0.004, 23.386], [10.622, -0.006, 23.45], [6.409, 5.754, 15.564], [3.306, 0.11, 17.079], [8.184, 3.496, 23.399], [4.648, 5.722, 18.97], [6.805, -0.005, 21.921], [8.215, 1.752, 21.438], [8.512, 9.089, 19.362], [0.444, 5.246, 21.638], [10.626, 3.492, 23.452], [9.421, 0.434, 19.05], [1.558, -0.006, 21.929], [9.473, 5.242, 23.024], [8.753, 2.111, 17.09], [5.719, -0.167, 15.843], [6.807, 6.994, 21.92], [4.354, 5.438, 16.108], [0.45, 5.113, 19.348], [2.216, 4.144, 15.583], [2.466, 7.834, 17.228], [2.967, 1.741, 21.447], [8.8, 4.426, 17.114], [5.689, 1.745, 21.633], [8.007, 1.925, 19.134], [1.449, 3.405, 19.785], [4.437, 7.561, 13.122], [0.993, 1.429, 17.434], [10.381, 4.094, 16.105], [3.767, 3.881, 14.351], [6.672, 3.387, 19.842], [8.586, 2.077, 14.942], [6.011, 7.58, 16.824], [2.529, 6.014, 16.388], [4.859, 1.214, 16.762], [7.026, 7.484, 19.585], [0.391, 4.696, 13.722], [5.627, 5.927, 11.633], [1.256, 5.286, 11.373], [6.68, 4.76, 17.402], [1.368, 6.14, 13.037], [8.863, 8.319, 12.814], [7.38, 9.67, 13.056], [5.443, 7.347, 18.596], [10.443, 2.115, 14.741], [2.104, 0.203, 14.128], [8.91, 8.294, 14.7], [8.316, 1.845, 13.045], [8.337, 6.236, 15.995], [7.717, 3.72, 15.269], [2.039, 2.788, 13.627], [8.012, 7.016, 11.722]]}, "run_times": ["melt and quench of 2 cells with the learned potential PET-MAD, 64 runs (170 atoms): 2,195 to 5,505 s each on 4 vCPUs (AMD EPYC, Intel Xeon).", "r²SCAN relaxation, 126 runs (170 atoms): 146 to 971 s each on 16 vCPUs (AMD EPYC, Intel Xeon).", "HSE06 single point, 4 runs (170 atoms): 446 to 531 s each on 16 vCPUs (AMD EPYC)."]}